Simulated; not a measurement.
{"formula": "Fe2NbAl", "space_group": "Fm-3m", "property": "Bader charges", "method": {"name": "r²SCAN, with Bader's analysis of the density", "program": "our DFT code", "known_error": "In our tests on over 100 crystals, our DFT code's and VASP's mean charges of an element differed by 0.01 e in the median, and by about 0.3 e at most, in perchlorates, where our DFT code's match a calculation with all the electrons."}, "notes": ["A Bader charge is not an oxidation state: in a salt it's usually smaller, and in an alloy it also counts how the atoms share the space.", "Our own script averages the atoms' charges, and gives any maximum of the density on a bond between two like atoms of a non-metal or metalloid to those atoms.", "The remaining notes are on the crystal's structure and ground state.", "r²SCAN puts the magnetic metals Cr, Fe and Co too low in energy beside many of their compounds, so one that has been made can seem unstable, most of all where that element is among its competing phases.", "In an intermetallic compound, boride, carbide or silicide of a transition metal, the gap in r²SCAN can be too wide as well as too narrow."], "structure": {"cell": {"a": 5.875}, "sites": [["Fe", "8c", 0.25, 0.25, 0.25], ["Nb", "4a", 0, 0, 0], ["Al", "4b", 0.5, 0.5, 0.5]], "relaxed_in": "r²SCAN", "starting_structure": "a calculated one from the Open Quantum Materials Database"}, "values": {"mean_charges_e": {"Fe": -1.37, "Nb": 1.0, "Al": 1.74}, "mean_basin_volumes_Å3": {"Fe": 15.8, "Nb": 12.9, "Al": 6.1}}, "ground_state": {"method": "r²SCAN", "program": "our DFT code", "energy_above_hull_meV_per_atom": 18, "magnetic_order": "none"}, "run_times": {"this_property": ["Our DFT code, r²SCAN single point with Bader charges (4 atoms, 9×9×9 k-mesh): 9 s on 4 vCPUs (AMD EPYC)."]}}